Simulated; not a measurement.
{"property": "how strain changes a hop's barrier", "host": "monoclinic HfO2", "formula": "HfO2", "defect": "an interstitial Ru", "symbol": "Ru_i", "method": "Plane-wave PAW DFT, in a supercell of 144 sites with one k-point away from Γ, Gaussian smearing of 0.01 eV and no symmetry, at 0 K and without vibrations, dispersion or spin–orbit coupling. The starts are the lowest form and the highest saddle of the lowest path for long-range travel that a search with elastic bands had found in r²SCAN, without strain and with an older build. r²SCAN relaxed the atoms to 0.005 eV/Å without strain, and to 0.01 at each strain of the series. The saddle, to twice those forces, came from a minimum-mode search that tested its curvature and order once but not its ends, and was mostly followed by relaxations across that mode and our own Newton steps along it. HSE06 and PBEsol each moved the atoms again, without strain. Each method has its own lattice and elastic constants, and its cutoff's middle is 570 eV in r²SCAN, 510 eV in HSE06 and 510 eV in PBEsol. Each relaxed cell was searched for lower electronic states, with an open shell's net spin held. A strained one starts from the unstrained structure and magnetic order, so another form may come lower under strain. Dipoles come from the stress less the perfect supercell's, averaged over the defect's own symmetry. Charged formation energies have Kumagai and Oba's correction, with r²SCAN's static permittivity and its slope in the strain. Their dipoles take the band edge's own slope, in place of the program's estimated offset. A barrier is a plain difference of energies.", "known_error": "This kind missed its check against measurements. The main methods missed five measured migration volumes, all small, by 93% of their mean size on average. Only one was in a host with a gap, germanium, where r²SCAN has the right sign but over twice the size. No saddle's anisotropy was checked. A migration volume can depend on the supercell's size, mostly in oxides and Ge. In r²SCAN a larger supercell changed 13 of 77 migration volumes by over 10% and 0.5 Å³, with a median of 19% among those. Ten of them were among the 32 in oxides, and two among the five in Ge.", "definitions": "Strain and stress are positive in tension. The conventional cell's a lies along x and its b in the plane of x and y, and tensors are listed as xx, yy, zz, yz, xz and xy. The elastic dipole is minus the formation energy's slope in the strain, with the atoms' chemical potentials fixed. The relaxation volume is that energy's slope in the pressure, where 1 Å³ is 6.24 meV/GPa. It's the crystal's change of volume at a fixed number of sites. An atom's listed neighbours are only its nearest, and may leave out bonds that are over about a tenth longer. A charged defect's values depend on where its electrons go, and have the Fermi level tied to the valence band's top unless they name the conduction band. Where a strain splits either edge, dipoles and slopes take its mean. The barrier is the saddle's energy over the lowest form's, which needn't lie beside it, and leaves out the defect's formation. The migration dipole is the saddle's less the mean over the lowest form's orientations, and a positive migration volume means that pressure raises the barrier. Under biaxial strain the crystal is a film on the named plane with a free face, and under uniaxial stress a bar along the named direction with free sides, both by linear elasticity.", "notes": ["This charge needn't be the stable one at a given Fermi level.", "The series changes the barrier by more than the margin at which the search met another saddle on this path. No such rival was strained, so at the larger strains this needn't be the barrier to travel.", "Without strain, one such path runs only within one plane, or any equivalent one, and the search found none as low that spreads further.", "All the methods share a supercell and k-point that needn't have the host's symmetry. Where an unpaired electron has nearly equal orbitals to choose from, that can pick one or turn the dipole.", "The series has no value for the saddle at a biaxial strain of -2%, since its run didn't finish."], "host_crystal": {"space_group": "P2_1/c", "a_b_c_Å": {"r²SCAN": [5.113, 5.182, 5.295], "HSE06": [5.127, 5.174, 5.302], "PBEsol": [5.096, 5.177, 5.271]}, "β_in_r²SCAN_degrees": 99.5, "volume_per_atom_Å3": {"r²SCAN": 11.53, "HSE06": 11.56, "PBEsol": 11.43}, "bulk_modulus_GPa": {"r²SCAN": 195, "HSE06": 209, "PBEsol": 185}, "elastic_constants_in_r²SCAN_GPa": {"C11": 346, "C12": 180, "C13": 97, "C15": 48, "C22": 431, "C23": 173, "C25": -9, "C33": 280, "C35": 8, "C44": 96, "C46": -11, "C55": 100, "C66": 142}, "band_gap_eV": {"r²SCAN": 4.59, "HSE06": 5.72, "PBEsol": 3.97}, "gap_under_pressure_meV_per_GPa": {"r²SCAN": 5.4, "HSE06": 0.4, "PBEsol": 9.3}}, "lowest_form": {"charge": 1, "net_spin_μB": 1, "structure_in_r²SCAN": {"point_group_within_0.04_Å": "-1", "in_words": "One Ru lies between the sites, with 4 O at 2.07 to 2.08 Å, 2 Hf at 2.52 Å and 2 Hf at 2.92 Å. The largest moments, in μB, are 0.81 on Ru.", "nearest_atoms_Å": ["Ru 0.00 0.00 0.00", "O 0.55 1.78 -0.90", "O -0.55 -1.78 0.90", "O 0.05 -0.93 -1.86", "O -0.05 0.93 1.86", "Hf 1.87 0.21 -1.68", "Hf -1.87 -0.21 1.68", "Hf 1.26 2.41 1.06", "Hf -1.26 -2.41 -1.06"]}, "Bader_charges_and_volumes_in_r²SCAN": "Ru +0.63 e and 13.9 Å³; the perfect host's Hf +2.73 e and 9.8 Å³; the perfect host's O -1.36 e and 12.4 Å³", "elastic_dipole_eV": {"r²SCAN": [10.6, 12.7, 9.9, -1.8, -5.8, 1.1], "HSE06": [10.6, 12.7, 9.7, -2.0, -5.9, 1.1], "PBEsol": [9.2, 10.7, 9.3, -2.0, -5.9, 1.2]}, "relaxation_volume_Å3": {"r²SCAN": 9.7, "HSE06": 8.8, "PBEsol": 9.5}, "relaxation_volume_with_the_Fermi_level_at_the_conduction_band_Å3": {"r²SCAN": 10.5, "HSE06": 8.9, "PBEsol": 11.0}}, "saddle": {"charge": 1, "net_spin_μB": 1, "structure_in_r²SCAN": {"point_group_within_0.04_Å": "1", "in_words": "One Ru lies between the sites, with 4 O at 2.01 to 2.20 Å, 1 Hf at 2.41 Å and 2 Hf at 2.63 to 2.64 Å. One O has 1 Ru at 2.01 Å and 3 Hf at 2.08 to 2.28 Å, and lies 0.59 Å from a site of O, which in the perfect crystal has 3 neighbours at a mean 2.08 Å. The host's other largest moves are Hf by 0.86 Å, O by 0.55 Å, O by 0.52 Å and O by 0.40 Å. The largest moments, in μB, are 0.77 on Ru.", "nearest_atoms_Å": ["O -0.78 0.26 0.58", "Ru 0.78 -0.26 -0.58", "O 0.01 0.67 -2.19", "Hf -2.19 -1.18 0.07", "O 2.59 0.04 -1.56", "Hf 0.34 2.03 0.04", "O 1.77 0.42 1.27", "Hf 0.31 -0.73 2.31", "Hf 3.15 -1.26 0.02", "Hf 1.29 -0.81 -3.11", "O -1.09 3.01 1.65", "O -1.03 2.88 -0.99"]}, "Bader_charges_and_volumes_in_r²SCAN": "Ru +0.68 e and 13.2 Å³; O -1.27 e and 10.6 Å³", "elastic_dipole_eV": {"r²SCAN": [26.9, 14.2, 33.8, 6.7, 1.8, -4.4], "HSE06": [25.0, 12.9, 32.0, 7.1, 2.1, -4.3], "PBEsol": [25.9, 14.8, 32.1, 6.7, 1.9, -4.6]}, "relaxation_volume_Å3": {"r²SCAN": 24.0, "HSE06": 20.3, "PBEsol": 24.1}, "relaxation_volume_with_the_Fermi_level_at_the_conduction_band_Å3": {"r²SCAN": 24.9, "HSE06": 20.4, "PBEsol": 25.6}}, "hop": {"largest_moves_between_its_ends": "Hf by (-0.9, 0.3, 1.3) Å and Ru by (0.4, 1.4, 0.1) Å", "barrier_eV": {"r²SCAN": 3.21, "HSE06": 3.22, "PBEsol": 3.13}, "migration_dipole_eV": {"r²SCAN": [16.3, 1.6, 23.9, 6.7, 7.7, -4.4], "HSE06": [14.4, 0.2, 22.3, 7.1, 8.0, -4.3], "PBEsol": [16.7, 4.1, 22.8, 6.7, 7.8, -4.6]}, "migration_volume_Å3": {"r²SCAN": 14.3, "HSE06": 11.5, "PBEsol": 14.6}, "slopes_of_the_barrier": {"meV_per_%_of_biaxial_strain": {"(0 0 1)": {"r²SCAN": 73, "HSE06": 86, "PBEsol": 27}}, "meV_per_%_of_strain_under_uniaxial_stress": {"[1 0 0]": {"r²SCAN": -96, "HSE06": -77, "PBEsol": -88}}}, "classical_rates_with_an_assumed_prefactor_of_1e13_per_s": {"at_400_°C": {"log10_of_hops_per_s": {"r²SCAN": -11.0, "HSE06": -11.1, "PBEsol": -10.5}, "factor_at_1_GPa_of_pressure": {"r²SCAN": 0.21, "HSE06": 0.29, "PBEsol": 0.21}, "range_of_the_methods_in_decades": 0.7}, "at_1000_°C": {"log10_of_hops_per_s": {"r²SCAN": 0.3, "HSE06": 0.2, "PBEsol": 0.6}, "factor_at_1_GPa_of_pressure": {"r²SCAN": 0.44, "HSE06": 0.52, "PBEsol": 0.44}, "range_of_the_methods_in_decades": 0.3}}}, "agreement_of_the_methods": "Each of the defect's volumes and slopes has 3 methods. Of the 7 that aren't close to zero, they agree on every sign, and their range is a median 20% of the largest size.", "series_in_r²SCAN": {"hydrostatic_pressure": {"volume_change_%": [-1.5, 0.0, 1.5], "pressure_GPa": [2.81, 0.0, -3.03], "lowest_form": {"mean_distance_from_Ru_to_its_4_nearest_O_Å": [2.07, 2.073, 2.076]}, "saddle": {"mean_distance_from_Ru_to_its_4_nearest_O_Å": [2.072, 2.08, 2.086]}, "barrier_eV": [3.492, 3.21, 2.972]}, "biaxial_strain_on_(0 0 1)": {"strain_%": [-2.0, -1.0, 0.0, 1.0, 2.0], "stress_GPa": [-8.93, -4.41, 0.0, 4.25, 8.31], "volume_change_per_unit_strain": 1.05, "lowest_form": {"mean_distance_from_Ru_to_its_4_nearest_O_Å": [2.077, 2.075, 2.073, 2.071, 2.07]}, "saddle": {"mean_distance_from_Ru_to_its_4_nearest_O_Å": [null, 2.075, 2.08, 2.07, 2.044]}, "barrier_eV": [null, 3.119, 3.21, 3.264, 3.271]}, "uniaxial_stress_along_[1 0 0]": {"strain_%": [-1.0, 0.0, 1.0], "stress_GPa": [-2.36, 0.0, 2.48], "volume_change_per_unit_strain": 0.52, "lowest_form": {"mean_distance_from_Ru_to_its_4_nearest_O_Å": [2.076, 2.073, 2.07]}, "saddle": {"mean_distance_from_Ru_to_its_4_nearest_O_Å": [2.081, 2.08, 2.075]}, "barrier_eV": [3.311, 3.21, 3.12]}}, "run_times": ["r²SCAN relaxation and search for lower states of the perfect supercell, in the DFT code (144 atoms): 178 s on 16 vCPUs (AMD EPYC).", "r²SCAN relaxation and search for lower states, in the DFT code (145 atoms): 232 s on 16 vCPUs (AMD EPYC).", "r²SCAN relaxations and searches for lower states under strain of the perfect supercell, in the DFT code, 3 runs (144 atoms): 237 to 475 s each on 16 vCPUs (AMD EPYC).", "r²SCAN relaxations and searches for lower states under strain, in the DFT code (145 atoms): 2,262 s on 16 vCPUs (AMD EPYC).", "r²SCAN saddle search and search for lower states, in the DFT code (145 atoms): 1,311 s on 16 vCPUs (AMD EPYC).", "r²SCAN saddle searches and searches for lower states under strain, in the DFT code (145 atoms): 7,977 s on 16 vCPUs (AMD EPYC).", "HSE06 relaxation and search for lower states of the perfect supercell, in the DFT code (144 atoms): 42 s on one H200.", "HSE06 relaxation and search for lower states, in the DFT code (145 atoms): 52 s on one H200.", "HSE06 saddle search and search for lower states, in the DFT code (145 atoms): 53 s on one H200.", "PBEsol relaxation and search for lower states of the perfect supercell, in the DFT code (144 atoms): 105 s on 8 vCPUs (AMD EPYC).", "PBEsol relaxation and search for lower states, in the DFT code (145 atoms): 440 s on 8 vCPUs (AMD EPYC).", "PBEsol saddle search and search for lower states, in the DFT code (145 atoms): 531 s on 8 vCPUs (AMD EPYC)."]}